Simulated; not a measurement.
{"series": "A molecule breaks one of a surface atom's bonds (the etchant: HF; the proton's relay: none; the surface: Si(111), with one H on each top Si atom; the site: 1; the bond: to *Si (a back bond); the atom's bonds to the solid: 1; the added atom: Ge)", "what_changes": "the atom's end groups", "about": "These values are gathered from the members' own records, and the series may have further members that aren't given here. A pair of members is compared in the methods that have both. The methods disagree on it if two put it in opposite orders, each by more than any stated margin, and it's otherwise too close to tell if one is within that margin. Signs are counted likewise. A percentage is null where the mean size is within the margin. Agreement between methods doesn't show that they're right.", "quantities": [{"quantity": "the barrier from the lowest earlier minimum on the surface to the saddle, in eV", "methods_and_checks": ["Plane-wave PAW DFT on slabs in VASP 6.6.1, with no zero-point terms. A learned potential proposed the structures, r²SCAN+rVV10 converged them, and any other method is a single point on those. Where 17 saddles from the same search were set against experiments, mostly for small molecules on silicon and metals, r²SCAN+rVV10's energy from the gas was off by 0.38 eV on average (70% of their mean size), and too low in 16. Against seven measured activation energies of eliminations from silanes, halodisilanes and germanes in the gas, r²SCAN+rVV10 with zero-point terms was off by 0.18 eV on average (8%), and missed our mark on the changes between like reactions (0.28 eV off, or about 100% of their mean size). On those molecules ωB97M-V (7%) and CCSD(T) (5%) met our marks. The highest step of one atom's removal didn't predict the measured activation energies of eight whole etches of Si and SiO₂, and missed our mark. Three of those, all by halogens or their atoms, had a stage for which no path to a stable product was found, and the other five were off by 0.8 eV on average (about 80%). These checks, and any counts of repeated searches, are from calculations in our DFT code, another code. The quickest 26 of 28 steps that were searched afresh in both codes had the same sort of outcome, though in one a search found only a part of the path. Their r²SCAN+rVV10 barriers and other energies differed by a mean 0.018 eV (under 2%), and by at most 0.05 eV but for two reaction energies (0.13 and 0.28 eV), whose searches probably found different products. The other 2 weren't compared. RPBE has no dispersion term, so can put a state that dispersion binds, as it does a large adsorbed molecule, far too high. The methods' agreement is therefore also counted without it. A value “on a cluster” is a hybrid's on the slab, corrected to the named method on a cluster that is cut from it, and so isn't independent of that hybrid's."], "members": [{"member": "(OH)₃", "r²SCAN+rVV10": 1.96, "CCSD(T) on a cluster": 2.32, "HSE06-D3(BJ)": 2.18, "rev-vdW-DF2": 1.94, "RPBE": 2.09, "ωB97M-V on a cluster": 2.24}, {"member": "F₃", "note": "Its own record lists a doubt.", "r²SCAN+rVV10": 1.99, "CCSD(T) on a cluster": 2.46, "HSE06-D3(BJ)": 2.25, "rev-vdW-DF2": 2.01, "RPBE": 2.2, "ωB97M-V on a cluster": 2.34}, {"member": "HCl₂", "r²SCAN+rVV10": 2.02, "CCSD(T) on a cluster": 2.42, "HSE06-D3(BJ)": 2.23, "rev-vdW-DF2": 1.98, "RPBE": 2.03, "ωB97M-V on a cluster": 2.31}, {"member": "HF₂", "r²SCAN+rVV10": 1.81, "CCSD(T) on a cluster": 2.24, "HSE06-D3(BJ)": 2.05, "rev-vdW-DF2": 1.79, "RPBE": 2.01, "ωB97M-V on a cluster": 2.11}, {"member": "H₂Cl", "r²SCAN+rVV10": 2.01, "CCSD(T) on a cluster": 2.4, "HSE06-D3(BJ)": 2.18, "rev-vdW-DF2": 1.94, "RPBE": 1.94, "ωB97M-V on a cluster": 2.25}], "agreement": {"margin": 0.03, "all methods but CCSD(T) on a cluster and RPBE and ωB97M-V on a cluster": {"on_each_member's_sign": {"agree": 5, "disagree": 0}, "on_each_pair's_order": {"agree": 5, "disagree": 0, "too_close_to_tell": 5}}, "all methods": {"on_each_member's_sign": {"agree": 5, "disagree": 0}, "on_each_pair's_order": {"agree": 2, "disagree": 3, "too_close_to_tell": 5}}, "HSE06-D3(BJ) against r²SCAN+rVV10": {"on_each_member's_sign": {"agree": 5, "disagree": 0}, "on_each_pair's_order": {"agree": 5, "disagree": 0, "too_close_to_tell": 5}, "mean_difference": 0.22, "mean_absolute_difference_as_percent_of_the_mean_size": 11.2, "mean_absolute_difference_in_changes_between_members_as_percent_of_their_mean_size": 44.7}, "rev-vdW-DF2 against r²SCAN+rVV10": {"on_each_member's_sign": {"agree": 5, "disagree": 0}, "on_each_pair's_order": {"agree": 5, "disagree": 0, "too_close_to_tell": 5}, "mean_difference": -0.026, "mean_absolute_difference_as_percent_of_the_mean_size": 1.7, "mean_absolute_difference_in_changes_between_members_as_percent_of_their_mean_size": 42.6}, "CCSD(T) on a cluster against r²SCAN+rVV10": {"on_each_member's_sign": {"agree": 5, "disagree": 0}, "on_each_pair's_order": {"agree": 6, "disagree": 0, "too_close_to_tell": 4}, "mean_difference": 0.41, "mean_absolute_difference_as_percent_of_the_mean_size": 20.9, "mean_absolute_difference_in_changes_between_members_as_percent_of_their_mean_size": 55.3}, "RPBE against r²SCAN+rVV10": {"on_each_member's_sign": {"agree": 5, "disagree": 0}, "on_each_pair's_order": {"agree": 2, "disagree": 3, "too_close_to_tell": 5}, "mean_difference": 0.096, "mean_absolute_difference_as_percent_of_the_mean_size": 6.3, "mean_absolute_difference_in_changes_between_members_as_percent_of_their_mean_size": 159.6}, "ωB97M-V on a cluster against r²SCAN+rVV10": {"on_each_member's_sign": {"agree": 5, "disagree": 0}, "on_each_pair's_order": {"agree": 5, "disagree": 0, "too_close_to_tell": 5}, "mean_difference": 0.292, "mean_absolute_difference_as_percent_of_the_mean_size": 14.9, "mean_absolute_difference_in_changes_between_members_as_percent_of_their_mean_size": 51.1}}}, {"quantity": "the largest rise on the whole way from the reactants to the products, any desorption included, in eV", "methods_and_checks": ["Plane-wave PAW DFT on slabs in VASP 6.6.1, with no zero-point terms. A learned potential proposed the structures, r²SCAN+rVV10 converged them, and any other method is a single point on those. Where 17 saddles from the same search were set against experiments, mostly for small molecules on silicon and metals, r²SCAN+rVV10's energy from the gas was off by 0.38 eV on average (70% of their mean size), and too low in 16. Against seven measured activation energies of eliminations from silanes, halodisilanes and germanes in the gas, r²SCAN+rVV10 with zero-point terms was off by 0.18 eV on average (8%), and missed our mark on the changes between like reactions (0.28 eV off, or about 100% of their mean size). On those molecules ωB97M-V (7%) and CCSD(T) (5%) met our marks. The highest step of one atom's removal didn't predict the measured activation energies of eight whole etches of Si and SiO₂, and missed our mark. Three of those, all by halogens or their atoms, had a stage for which no path to a stable product was found, and the other five were off by 0.8 eV on average (about 80%). These checks, and any counts of repeated searches, are from calculations in our DFT code, another code. The quickest 26 of 28 steps that were searched afresh in both codes had the same sort of outcome, though in one a search found only a part of the path. Their r²SCAN+rVV10 barriers and other energies differed by a mean 0.018 eV (under 2%), and by at most 0.05 eV but for two reaction energies (0.13 and 0.28 eV), whose searches probably found different products. The other 2 weren't compared. RPBE has no dispersion term, so can put a state that dispersion binds, as it does a large adsorbed molecule, far too high. The methods' agreement is therefore also counted without it. A value “on a cluster” is a hybrid's on the slab, corrected to the named method on a cluster that is cut from it, and so isn't independent of that hybrid's."], "members": [{"member": "(OH)₃", "r²SCAN+rVV10": 1.96, "CCSD(T) on a cluster": 2.32, "HSE06-D3(BJ)": 2.18, "rev-vdW-DF2": 1.94, "RPBE": 2.09, "ωB97M-V on a cluster": 2.24}, {"member": "F₃", "note": "Its own record lists a doubt.", "r²SCAN+rVV10": 1.99, "CCSD(T) on a cluster": 2.46, "HSE06-D3(BJ)": 2.25, "rev-vdW-DF2": 2.01, "RPBE": 2.2, "ωB97M-V on a cluster": 2.34}, {"member": "HCl₂", "r²SCAN+rVV10": 2.02, "CCSD(T) on a cluster": 2.42, "HSE06-D3(BJ)": 2.23, "rev-vdW-DF2": 1.98, "RPBE": 2.03, "ωB97M-V on a cluster": 2.31}, {"member": "HF₂", "r²SCAN+rVV10": 1.81, "CCSD(T) on a cluster": 2.24, "HSE06-D3(BJ)": 2.05, "rev-vdW-DF2": 1.79, "RPBE": 2.01, "ωB97M-V on a cluster": 2.11}, {"member": "H₂Cl", "r²SCAN+rVV10": 2.01, "CCSD(T) on a cluster": 2.4, "HSE06-D3(BJ)": 2.18, "rev-vdW-DF2": 1.94, "RPBE": 1.94, "ωB97M-V on a cluster": 2.25}], "agreement": {"margin": 0.03, "all methods but CCSD(T) on a cluster and RPBE and ωB97M-V on a cluster": {"on_each_member's_sign": {"agree": 5, "disagree": 0}, "on_each_pair's_order": {"agree": 5, "disagree": 0, "too_close_to_tell": 5}}, "all methods": {"on_each_member's_sign": {"agree": 5, "disagree": 0}, "on_each_pair's_order": {"agree": 2, "disagree": 3, "too_close_to_tell": 5}}, "HSE06-D3(BJ) against r²SCAN+rVV10": {"on_each_member's_sign": {"agree": 5, "disagree": 0}, "on_each_pair's_order": {"agree": 5, "disagree": 0, "too_close_to_tell": 5}, "mean_difference": 0.22, "mean_absolute_difference_as_percent_of_the_mean_size": 11.2, "mean_absolute_difference_in_changes_between_members_as_percent_of_their_mean_size": 44.7}, "rev-vdW-DF2 against r²SCAN+rVV10": {"on_each_member's_sign": {"agree": 5, "disagree": 0}, "on_each_pair's_order": {"agree": 5, "disagree": 0, "too_close_to_tell": 5}, "mean_difference": -0.026, "mean_absolute_difference_as_percent_of_the_mean_size": 1.7, "mean_absolute_difference_in_changes_between_members_as_percent_of_their_mean_size": 42.6}, "CCSD(T) on a cluster against r²SCAN+rVV10": {"on_each_member's_sign": {"agree": 5, "disagree": 0}, "on_each_pair's_order": {"agree": 6, "disagree": 0, "too_close_to_tell": 4}, "mean_difference": 0.41, "mean_absolute_difference_as_percent_of_the_mean_size": 20.9, "mean_absolute_difference_in_changes_between_members_as_percent_of_their_mean_size": 55.3}, "RPBE against r²SCAN+rVV10": {"on_each_member's_sign": {"agree": 5, "disagree": 0}, "on_each_pair's_order": {"agree": 2, "disagree": 3, "too_close_to_tell": 5}, "mean_difference": 0.096, "mean_absolute_difference_as_percent_of_the_mean_size": 6.3, "mean_absolute_difference_in_changes_between_members_as_percent_of_their_mean_size": 159.6}, "ωB97M-V on a cluster against r²SCAN+rVV10": {"on_each_member's_sign": {"agree": 5, "disagree": 0}, "on_each_pair's_order": {"agree": 5, "disagree": 0, "too_close_to_tell": 5}, "mean_difference": 0.292, "mean_absolute_difference_as_percent_of_the_mean_size": 14.9, "mean_absolute_difference_in_changes_between_members_as_percent_of_their_mean_size": 51.1}}}, {"quantity": "the saddle's energy from the gas, in eV", "methods_and_checks": ["Plane-wave PAW DFT on slabs in VASP 6.6.1, with no zero-point terms. A learned potential proposed the structures, r²SCAN+rVV10 converged them, and any other method is a single point on those. Where 17 saddles from the same search were set against experiments, mostly for small molecules on silicon and metals, r²SCAN+rVV10's energy from the gas was off by 0.38 eV on average (70% of their mean size), and too low in 16. Against seven measured activation energies of eliminations from silanes, halodisilanes and germanes in the gas, r²SCAN+rVV10 with zero-point terms was off by 0.18 eV on average (8%), and missed our mark on the changes between like reactions (0.28 eV off, or about 100% of their mean size). On those molecules ωB97M-V (7%) and CCSD(T) (5%) met our marks. The highest step of one atom's removal didn't predict the measured activation energies of eight whole etches of Si and SiO₂, and missed our mark. Three of those, all by halogens or their atoms, had a stage for which no path to a stable product was found, and the other five were off by 0.8 eV on average (about 80%). These checks, and any counts of repeated searches, are from calculations in our DFT code, another code. The quickest 26 of 28 steps that were searched afresh in both codes had the same sort of outcome, though in one a search found only a part of the path. Their r²SCAN+rVV10 barriers and other energies differed by a mean 0.018 eV (under 2%), and by at most 0.05 eV but for two reaction energies (0.13 and 0.28 eV), whose searches probably found different products. The other 2 weren't compared. RPBE has no dispersion term, so can put a state that dispersion binds, as it does a large adsorbed molecule, far too high. The methods' agreement is therefore also counted without it. A value “on a cluster” is a hybrid's on the slab, corrected to the named method on a cluster that is cut from it, and so isn't independent of that hybrid's."], "members": [{"member": "(OH)₃", "r²SCAN+rVV10": 1.34, "CCSD(T) on a cluster": 1.83, "HSE06-D3(BJ)": 1.62, "rev-vdW-DF2": 1.36, "RPBE": 1.74, "ωB97M-V on a cluster": 1.7}, {"member": "F₃", "note": "Its own record lists a doubt.", "r²SCAN+rVV10": 1.64, "CCSD(T) on a cluster": 2.17, "HSE06-D3(BJ)": 1.95, "rev-vdW-DF2": 1.68, "RPBE": 2.08, "ωB97M-V on a cluster": 2.04}, {"member": "HCl₂", "r²SCAN+rVV10": 1.73, "CCSD(T) on a cluster": 2.22, "HSE06-D3(BJ)": 1.98, "rev-vdW-DF2": 1.71, "RPBE": 1.95, "ωB97M-V on a cluster": 2.07}, {"member": "HF₂", "r²SCAN+rVV10": 1.43, "CCSD(T) on a cluster": 1.94, "HSE06-D3(BJ)": 1.72, "rev-vdW-DF2": 1.45, "RPBE": 1.85, "ωB97M-V on a cluster": 1.78}, {"member": "H₂Cl", "r²SCAN+rVV10": 1.69, "CCSD(T) on a cluster": 2.16, "HSE06-D3(BJ)": 1.89, "rev-vdW-DF2": 1.65, "RPBE": 1.82, "ωB97M-V on a cluster": 1.98}], "agreement": {"margin": 0.03, "all methods but CCSD(T) on a cluster and RPBE and ωB97M-V on a cluster": {"on_each_member's_sign": {"agree": 5, "disagree": 0}, "on_each_pair's_order": {"agree": 8, "disagree": 1, "too_close_to_tell": 1}}, "all methods": {"on_each_member's_sign": {"agree": 5, "disagree": 0}, "on_each_pair's_order": {"agree": 7, "disagree": 2, "too_close_to_tell": 1}}, "HSE06-D3(BJ) against r²SCAN+rVV10": {"on_each_member's_sign": {"agree": 5, "disagree": 0}, "on_each_pair's_order": {"agree": 8, "disagree": 1, "too_close_to_tell": 1}, "mean_difference": 0.266, "mean_absolute_difference_as_percent_of_the_mean_size": 17.0, "mean_absolute_difference_in_changes_between_members_as_percent_of_their_mean_size": 25.0}, "rev-vdW-DF2 against r²SCAN+rVV10": {"on_each_member's_sign": {"agree": 5, "disagree": 0}, "on_each_pair's_order": {"agree": 8, "disagree": 0, "too_close_to_tell": 2}, "mean_difference": 0.004, "mean_absolute_difference_as_percent_of_the_mean_size": 1.8, "mean_absolute_difference_in_changes_between_members_as_percent_of_their_mean_size": 19.2}, "CCSD(T) on a cluster against r²SCAN+rVV10": {"on_each_member's_sign": {"agree": 5, "disagree": 0}, "on_each_pair's_order": {"agree": 9, "disagree": 0, "too_close_to_tell": 1}, "mean_difference": 0.498, "mean_absolute_difference_as_percent_of_the_mean_size": 31.8, "mean_absolute_difference_in_changes_between_members_as_percent_of_their_mean_size": 13.5}, "RPBE against r²SCAN+rVV10": {"on_each_member's_sign": {"agree": 5, "disagree": 0}, "on_each_pair's_order": {"agree": 7, "disagree": 2, "too_close_to_tell": 1}, "mean_difference": 0.322, "mean_absolute_difference_as_percent_of_the_mean_size": 20.6, "mean_absolute_difference_in_changes_between_members_as_percent_of_their_mean_size": 78.8}, "ωB97M-V on a cluster against r²SCAN+rVV10": {"on_each_member's_sign": {"agree": 5, "disagree": 0}, "on_each_pair's_order": {"agree": 8, "disagree": 1, "too_close_to_tell": 1}, "mean_difference": 0.348, "mean_absolute_difference_as_percent_of_the_mean_size": 22.2, "mean_absolute_difference_in_changes_between_members_as_percent_of_their_mean_size": 23.1}}}, {"quantity": "the adsorption energy, in eV", "methods_and_checks": ["Plane-wave PAW DFT on slabs in VASP 6.6.1, with no zero-point terms. A learned potential proposed the structures, r²SCAN+rVV10 converged them, and any other method is a single point on those. Where 17 saddles from the same search were set against experiments, mostly for small molecules on silicon and metals, r²SCAN+rVV10's energy from the gas was off by 0.38 eV on average (70% of their mean size), and too low in 16. Against seven measured activation energies of eliminations from silanes, halodisilanes and germanes in the gas, r²SCAN+rVV10 with zero-point terms was off by 0.18 eV on average (8%), and missed our mark on the changes between like reactions (0.28 eV off, or about 100% of their mean size). On those molecules ωB97M-V (7%) and CCSD(T) (5%) met our marks. The highest step of one atom's removal didn't predict the measured activation energies of eight whole etches of Si and SiO₂, and missed our mark. Three of those, all by halogens or their atoms, had a stage for which no path to a stable product was found, and the other five were off by 0.8 eV on average (about 80%). These checks, and any counts of repeated searches, are from calculations in our DFT code, another code. The quickest 26 of 28 steps that were searched afresh in both codes had the same sort of outcome, though in one a search found only a part of the path. Their r²SCAN+rVV10 barriers and other energies differed by a mean 0.018 eV (under 2%), and by at most 0.05 eV but for two reaction energies (0.13 and 0.28 eV), whose searches probably found different products. The other 2 weren't compared. RPBE has no dispersion term, so can put a state that dispersion binds, as it does a large adsorbed molecule, far too high. The methods' agreement is therefore also counted without it. A value “on a cluster” is a hybrid's on the slab, corrected to the named method on a cluster that is cut from it, and so isn't independent of that hybrid's."], "members": [{"member": "(OH)₃", "r²SCAN+rVV10": -0.62, "CCSD(T) on a cluster": -0.49, "HSE06-D3(BJ)": -0.56, "rev-vdW-DF2": -0.58, "RPBE": -0.36, "ωB97M-V on a cluster": -0.54}, {"member": "F₃", "note": "Its own record lists a doubt.", "r²SCAN+rVV10": -0.36, "CCSD(T) on a cluster": -0.28, "HSE06-D3(BJ)": -0.31, "rev-vdW-DF2": -0.32, "RPBE": -0.12, "ωB97M-V on a cluster": -0.31}, {"member": "HCl₂", "r²SCAN+rVV10": -0.29, "CCSD(T) on a cluster": -0.21, "HSE06-D3(BJ)": -0.25, "rev-vdW-DF2": -0.26, "RPBE": -0.08, "ωB97M-V on a cluster": -0.24}, {"member": "HF₂", "r²SCAN+rVV10": -0.37, "CCSD(T) on a cluster": -0.3, "HSE06-D3(BJ)": -0.33, "rev-vdW-DF2": -0.34, "RPBE": -0.15, "ωB97M-V on a cluster": -0.33}, {"member": "H₂Cl", "r²SCAN+rVV10": -0.32, "CCSD(T) on a cluster": -0.24, "HSE06-D3(BJ)": -0.29, "rev-vdW-DF2": -0.3, "RPBE": -0.12, "ωB97M-V on a cluster": -0.27}], "agreement": {"margin": 0.03, "all methods but CCSD(T) on a cluster and RPBE and ωB97M-V on a cluster": {"on_each_member's_sign": {"agree": 5, "disagree": 0}, "on_each_pair's_order": {"agree": 7, "disagree": 0, "too_close_to_tell": 3}}, "all methods": {"on_each_member's_sign": {"agree": 5, "disagree": 0}, "on_each_pair's_order": {"agree": 6, "disagree": 0, "too_close_to_tell": 4}}, "HSE06-D3(BJ) against r²SCAN+rVV10": {"on_each_member's_sign": {"agree": 5, "disagree": 0}, "on_each_pair's_order": {"agree": 7, "disagree": 0, "too_close_to_tell": 3}, "mean_difference": 0.044, "mean_absolute_difference_as_percent_of_the_mean_size": 11.2, "mean_absolute_difference_in_changes_between_members_as_percent_of_their_mean_size": 9.9}, "rev-vdW-DF2 against r²SCAN+rVV10": {"on_each_member's_sign": {"agree": 5, "disagree": 0}, "on_each_pair's_order": {"agree": 7, "disagree": 0, "too_close_to_tell": 3}, "mean_difference": 0.032, "mean_absolute_difference_as_percent_of_the_mean_size": 8.2, "mean_absolute_difference_in_changes_between_members_as_percent_of_their_mean_size": 7.0}, "CCSD(T) on a cluster against r²SCAN+rVV10": {"on_each_member's_sign": {"agree": 5, "disagree": 0}, "on_each_pair's_order": {"agree": 8, "disagree": 0, "too_close_to_tell": 2}, "mean_difference": 0.088, "mean_absolute_difference_as_percent_of_the_mean_size": 22.4, "mean_absolute_difference_in_changes_between_members_as_percent_of_their_mean_size": 16.9}, "RPBE against r²SCAN+rVV10": {"on_each_member's_sign": {"agree": 5, "disagree": 0}, "on_each_pair's_order": {"agree": 6, "disagree": 0, "too_close_to_tell": 4}, "mean_difference": 0.226, "mean_absolute_difference_as_percent_of_the_mean_size": 57.7, "mean_absolute_difference_in_changes_between_members_as_percent_of_their_mean_size": 21.1}, "ωB97M-V on a cluster against r²SCAN+rVV10": {"on_each_member's_sign": {"agree": 5, "disagree": 0}, "on_each_pair's_order": {"agree": 8, "disagree": 0, "too_close_to_tell": 2}, "mean_difference": 0.054, "mean_absolute_difference_as_percent_of_the_mean_size": 13.8, "mean_absolute_difference_in_changes_between_members_as_percent_of_their_mean_size": 11.3}}}, {"quantity": "the reaction energy, in eV", "methods_and_checks": ["Plane-wave PAW DFT on slabs in VASP 6.6.1, with no zero-point terms. A learned potential proposed the structures, r²SCAN+rVV10 converged them, and any other method is a single point on those. Where 17 saddles from the same search were set against experiments, mostly for small molecules on silicon and metals, r²SCAN+rVV10's energy from the gas was off by 0.38 eV on average (70% of their mean size), and too low in 16. Against seven measured activation energies of eliminations from silanes, halodisilanes and germanes in the gas, r²SCAN+rVV10 with zero-point terms was off by 0.18 eV on average (8%), and missed our mark on the changes between like reactions (0.28 eV off, or about 100% of their mean size). On those molecules ωB97M-V (7%) and CCSD(T) (5%) met our marks. The highest step of one atom's removal didn't predict the measured activation energies of eight whole etches of Si and SiO₂, and missed our mark. Three of those, all by halogens or their atoms, had a stage for which no path to a stable product was found, and the other five were off by 0.8 eV on average (about 80%). These checks, and any counts of repeated searches, are from calculations in our DFT code, another code. The quickest 26 of 28 steps that were searched afresh in both codes had the same sort of outcome, though in one a search found only a part of the path. Their r²SCAN+rVV10 barriers and other energies differed by a mean 0.018 eV (under 2%), and by at most 0.05 eV but for two reaction energies (0.13 and 0.28 eV), whose searches probably found different products. The other 2 weren't compared. RPBE has no dispersion term, so can put a state that dispersion binds, as it does a large adsorbed molecule, far too high. The methods' agreement is therefore also counted without it. A value “on a cluster” is a hybrid's on the slab, corrected to the named method on a cluster that is cut from it, and so isn't independent of that hybrid's."], "members": [{"member": "(OH)₃", "r²SCAN+rVV10": -0.03, "CCSD(T) on a cluster": 0.01, "HSE06-D3(BJ)": 0.17, "rev-vdW-DF2": 0.09, "RPBE": -0.36, "ωB97M-V on a cluster": 0.01}, {"member": "F₃", "note": "Its own record lists a doubt.", "r²SCAN+rVV10": 0.37, "CCSD(T) on a cluster": 0.34, "HSE06-D3(BJ)": 0.54, "rev-vdW-DF2": 0.49, "RPBE": 0.16, "ωB97M-V on a cluster": 0.4}, {"member": "HCl₂", "r²SCAN+rVV10": 0.04, "CCSD(T) on a cluster": 0.19, "HSE06-D3(BJ)": 0.36, "rev-vdW-DF2": 0.15, "RPBE": -0.37, "ωB97M-V on a cluster": 0.15}, {"member": "HF₂", "r²SCAN+rVV10": -0.07, "CCSD(T) on a cluster": -0.06, "HSE06-D3(BJ)": 0.12, "rev-vdW-DF2": 0.02, "RPBE": -0.28, "ωB97M-V on a cluster": -0.05}, {"member": "H₂Cl", "r²SCAN+rVV10": -0.05, "CCSD(T) on a cluster": 0.08, "HSE06-D3(BJ)": 0.22, "rev-vdW-DF2": 0.02, "RPBE": -0.35, "ωB97M-V on a cluster": 0.02}], "agreement": {"margin": 0.03, "all methods but CCSD(T) on a cluster and RPBE and ωB97M-V on a cluster": {"on_each_member's_sign": {"agree": 2, "disagree": 2, "too_close_to_tell": 1}, "on_each_pair's_order": {"agree": 8, "disagree": 1, "too_close_to_tell": 1}}, "all methods": {"on_each_member's_sign": {"agree": 1, "disagree": 4}, "on_each_pair's_order": {"agree": 4, "disagree": 4, "too_close_to_tell": 2}}, "HSE06-D3(BJ) against r²SCAN+rVV10": {"on_each_member's_sign": {"agree": 2, "disagree": 2, "too_close_to_tell": 1}, "on_each_pair's_order": {"agree": 8, "disagree": 0, "too_close_to_tell": 2}, "mean_difference": 0.23, "mean_absolute_difference_as_percent_of_the_mean_size": 205.4, "mean_absolute_difference_in_changes_between_members_as_percent_of_their_mean_size": 39.2}, "rev-vdW-DF2 against r²SCAN+rVV10": {"on_each_member's_sign": {"agree": 2, "disagree": 0, "too_close_to_tell": 3}, "on_each_pair's_order": {"agree": 8, "disagree": 0, "too_close_to_tell": 2}, "mean_difference": 0.102, "mean_absolute_difference_as_percent_of_the_mean_size": 91.1, "mean_absolute_difference_in_changes_between_members_as_percent_of_their_mean_size": 13.4}, "CCSD(T) on a cluster against r²SCAN+rVV10": {"on_each_member's_sign": {"agree": 3, "disagree": 1, "too_close_to_tell": 1}, "on_each_pair's_order": {"agree": 8, "disagree": 0, "too_close_to_tell": 2}, "mean_difference": 0.06, "mean_absolute_difference_as_percent_of_the_mean_size": 64.3, "mean_absolute_difference_in_changes_between_members_as_percent_of_their_mean_size": 49.5}, "RPBE against r²SCAN+rVV10": {"on_each_member's_sign": {"agree": 3, "disagree": 1, "too_close_to_tell": 1}, "on_each_pair's_order": {"agree": 4, "disagree": 2, "too_close_to_tell": 4}, "mean_difference": -0.292, "mean_absolute_difference_as_percent_of_the_mean_size": 260.7, "mean_absolute_difference_in_changes_between_members_as_percent_of_their_mean_size": 53.6}, "ωB97M-V on a cluster against r²SCAN+rVV10": {"on_each_member's_sign": {"agree": 3, "disagree": 0, "too_close_to_tell": 2}, "on_each_pair's_order": {"agree": 8, "disagree": 0, "too_close_to_tell": 2}, "mean_difference": 0.054, "mean_absolute_difference_as_percent_of_the_mean_size": 48.2, "mean_absolute_difference_in_changes_between_members_as_percent_of_their_mean_size": 22.7}}}]}